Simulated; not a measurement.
{"formula": "KCoF3", "space_group": "Pm-3m", "property": "the electronic and static permittivities, Born charges and optical vibrations at Γ", "method": {"name": "the dielectric response, starting from the crystal as relaxed in r²SCAN0", "program": "our DFT code", "run_in": "PBEsol+U", "as_run": ["Perturbation theory here doesn't take r²SCAN0 with spin, so the crystal was relaxed again in PBEsol+U, with a U of 3.32 eV on Co. Its cell is then 1.1% larger, with the space group Imma, and its gap on the k-mesh is 3.26 eV."], "in_general": "Perturbation theory gives the electronic permittivity and Born charges, without dispersion corrections. Where it can't take the ground state's functional, the crystal is relaxed in another. Harmonic vibrations give the ions' part. Against measurements, r²SCAN's electronic permittivity was typically 5% off (HSE06's 2%), at worst 31% high or 66% low, and the top frequency 3%. Across 120 crystals, r²SCAN's static permittivity was typically 4% off below 20, and 21% above. Our DFT code gives the electrons' response and force constants. A repeat uses VASP. Our own scripts take slopes where VASP gives only forces or Berry phases, impose symmetry and sum rules, find the modes, and apply Gonze and Lee's formulas.", "caveats": ["In our tests on other crystals, without a U, PBEsol's electronic permittivity was typically 10% above measurement, and more at narrow gaps."]}, "notes": ["Our DFT code calculated the response to a field and the vibrations at Γ by perturbation theory in PBEsol+U, for the relaxed crystal, in its magnetic order."], "values": {"electronic_permittivity": 2.56, "static_permittivity": 8.3, "refractive_index": 1.599, "birefringence": 0.002, "lowest_optical_vibration_at_Γ_in_cm⁻¹": 35, "highest_vibration_at_Γ_without_the_longitudinal_shift_in_cm⁻¹": 524, "highest_vibration_at_Γ_with_the_longitudinal_shift_in_cm⁻¹": 524}, "structure": {"cell": {"a": 4.042}, "sites": [["K", "1a", 0, 0, 0], ["Co", "1b", 0.5, 0.5, 0.5], ["F", "3c", 0, 0.5, 0.5]], "relaxed_in": "r²SCAN0", "starting_structure": "a measured one from the Crystallography Open Database"}, "notes_on_the_results": {"notes": ["Perturbation theory here doesn't take r²SCAN0 with spin, so the crystal was relaxed again in PBEsol+U, with a U of 3.32 eV on Co. Its cell is then 1.1% larger, with the space group Imma, and its gap on the k-mesh is 3.26 eV. In our tests on other crystals, without a U, PBEsol's electronic permittivity was typically 10% above measurement, and more at narrow gaps.", "Electronic permittivity ε∞, with the ions held: 2.56 along a, 2.55 along b and 2.56 along c, with a mean of 2.56. Well below the gap and above the vibrations, the mean gives a refractive index of 1.599, and the birefringence is 0.002.", "Born charges in e, as means over directions, with their range over an element's sites: K +1.21, Co +2.27, F −1.16.", "Static permittivity, with the ions free and the cell held: 8.07 along a, 8.30 along b and 8.62 along c, with a mean of 8.33. Of the 5.77 that the ions add to the mean, 1.08 comes from the vibration at 119 cm⁻¹ (kinetic energy 74% K and 16% F), 1.04 from that at 118 cm⁻¹ (75% K, 15% F and 11% Co) and 1.03 from that at 116 cm⁻¹ (75% K, 14% F and 11% Co). The polar vibrations' mean frequency, weighted by what each adds and taken over inverse squares, is 145 cm⁻¹.", "Optical vibrations at Γ, without the longitudinal shift, run from 35 to 524 cm⁻¹, and number 27. The lowest one's kinetic energy is 100% F, and the highest one's 100% F. With the field that a long polar wave brings, the polar vibrations reach 512 cm⁻¹ at most, so the highest frequency is still the 524 of one that isn't polar."]}, "run_times": {"this_calculation": ["Our DFT code, PBEsol+U single point, 8 runs (10 atoms, spin-polarised): from 4 s (48 k-points, light settings) to 61 s (4×4×4 k-mesh) on 4 vCPUs (AMD EPYC), summing to 1.9 min.", "Our DFT code, PBEsol+U search for the lowest filling of the orbitals, 3 runs (10 atoms, spin-polarised, light settings): from 4 s (16 k-points) to 37 s (3×3×3 k-mesh) on 4 vCPUs (AMD EPYC), summing to 72 s.", "Our DFT code, PBEsol+U relaxation (10 atoms, 4×4×4 k-mesh, spin-polarised, 7 steps): 57 s on 4 vCPUs (AMD EPYC).", "Our DFT code, PBEsol+U relaxation, 2 runs (10 atoms, spin-polarised): 23 s (4×4×4 k-mesh, 6 steps) and 24 s (300 k-points, 2 steps) on 16 vCPUs (AMD EPYC).", "Our DFT code, PBEsol+U single point with band energies, 2 runs (10 atoms, 300 k-points, spin-polarised): 9 s (bands at 78 k-points) and 15 s (bands at 136 k-points) on 16 vCPUs (AMD EPYC).", "Our DFT code, PBEsol+U single point with band energies (10 atoms, 300 k-points, bands at 15 k-points, spin-polarised): 22 s on 4 vCPUs (AMD EPYC).", "Our DFT code, PBEsol+U DFPT Γ-point phonons, permittivity and Born charges with their ground state (10 atoms, 4×4×4 k-mesh, spin-polarised): 74 s on 16 vCPUs (AMD EPYC).", "Together these used 56 vCPU-minutes."]}}